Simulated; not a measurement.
{"formula": "Cd2Ge2AsP3", "space_group": "C2", "property": "surface energy and band edges", "of": {"face": "(1 1 -1)", "terminations": ["As, with CdGe at 0.11 Å beneath it as cut", "CdP, with Ge at 0.14 Å beneath it as cut"]}, "method": {"name": "r²SCAN on a slab, with HSE06 for the band edges that are marked so", "program": "dft", "known_error": "In our tests on ten faces, ionisation energies were on average 0.4 eV off in HSE06 and 0.8 in r²SCAN, and up to 1.1 and 1.7 too low (MgO), and seven faces' affinities 0.3 and 0.4 eV off on average, and up to 0.9 and 1.2; the surface energy is untested."}, "notes": ["The band edges are the crystal's own, and leave out the face's states in the gap, which either side may hold.", "The cut breaks 4.4 Cd–P (2.56 to 2.57 Å), 2.2 Ge–As (2.43 Å) and 2.2 Ge–P (2.34 Å) bonds per nm², for the two new faces together.", "The slab's two sides differ, so its energy and stress are their means, and any pair of numbers is in the order of the terminations.", "The slab is bare and stoichiometric. A learned potential (PET-OMat) chose its cut and starting positions, from which r²SCAN relaxed it, with its middle held. A reconstruction may have been missed."], "structure": {"cell": {"a": 12.357, "b": 5.797, "c": 5.834, "beta": 117.71}, "sites": [["Cd", "4c", 0.1293, 0, 0.8706], ["Ge", "4c", 0.1266, 0.4874, 0.3812], ["As", "2a", 0, 0.7151, 0], ["P", "2b", 0, 0.2738, 0.5], ["P", "4c", 0.2495, 0.2395, 0.2846]], "relaxed_in": "r²SCAN", "starting_structure": "a calculated one from the Open Quantum Materials Database", "slab": {"atoms": 40, "thickness_A": 20.6, "surface_cell": {"a": 6.82, "b": 6.86, "gamma": 106.1}}}, "values": {"mean_surface_energy_J_per_m2": 0.69, "ionisation_energy_eV": [5.27, 5.19], "electron_affinity_eV": [4.33, 4.24], "ionisation_energy_hse06_eV": [5.47, 5.39], "electron_affinity_hse06_eV": [4.13, 4.04], "empty_surface_states_below_conduction_bottom_eV": 0.18, "mean_tensile_surface_stress_averaged_over_directions_N_per_m": 0.8, "outer_atoms_move_out_from_slab_middle_A": [{"As": 0.41}, {"Cd": -0.36, "P": 0.29}]}, "ground_state": {"method": "r²SCAN", "program": "dft", "energy_above_hull_meV_per_atom": 3, "magnetic_order": "none"}, "notes_on_the_results": {"notes": ["Another cut of this face gives 0.68 J/m², as the mean of its two sides.", "The remaining notes are on the crystal's structure and ground state.", "At its size, the gap in r²SCAN is typically 20 to 40% too narrow, by our tests, and can be under half the real one."]}, "run_times": {"this_property": ["The learned potential PET-OMat, first guess at the structure, which DFT may not use (8 atoms): 10 s on 4 vCPUs (AMD EPYC).", "The learned potential PET-OMat, screening and relaxations of candidate slabs, 3 runs (at most 128 atoms): from 64 s (1 face) to 7.2 min (15 faces) on 16 vCPUs (AMD EPYC), summing to 9.4 min.", "r²SCAN single point, 35 runs: from 15 s (16 atoms, 105 k-points) to 5.1 min (64 atoms, 48 k-points, cell with vacuum) on 16 vCPUs, summing to 41 min.", "r²SCAN single point, 5 runs: from 17 s (8 atoms, 175 k-points) to 38 s (24 atoms, 9 k-points, cell with vacuum) on 4 vCPUs (AMD EPYC), summing to 2.5 min.", "r²SCAN relaxation in a fixed cell, 12 runs (cell with vacuum): from 35 s (24 atoms, 16 k-points, 5 steps) to 3.2 min (64 atoms, 12 k-points, 7 steps) on 16 vCPUs (AMD EPYC), summing to 16 min.", "r²SCAN single point with band energies, 6 runs (cell with vacuum): from 86 s (40 atoms, 25 k-points, bands at 20 k-points) to 3.4 min (64 atoms, 15 k-points, bands at 22 k-points) on 16 vCPUs (AMD EPYC), summing to 14 min.", "r²SCAN single point with band energies, 2 runs (8 atoms, bands at 1 k-point): 10 s (75 k-points) and 12 s (5×5×5 k-mesh) on 4 vCPUs (AMD EPYC).", "HSE06 single point with band energies (8 atoms, 75 k-points, bands at 3 k-points): 29 s on 16 vCPUs (Intel Xeon).", "HSE06 single point, 4 runs (cell with vacuum): from 6.9 min (24 atoms, 9 k-points) to 42 min (48 atoms, 6 k-points) on 16 vCPUs (AMD EPYC), summing to 96 min.", "HSE06 single point (48 atoms, 6 k-points, cell with vacuum): 32 min on 32 vCPUs (AMD EPYC).", "HSE06 single point, unfinished (48 atoms, 6 k-points, cell with vacuum): 5.0 h on 16 vCPUs (AMD EPYC).", "Together these used 144 vCPU-hours.", "These runs were for 8 cuts of its faces together."]}}